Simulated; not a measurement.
{"formula": "AgZn2GaSe4", "space_group": "I-42m", "property": "pair of antisites", "of": {"defect": "Ag and Zn on each other's sites", "charge": 0}, "method": {"name": "r²SCAN supercell, relaxed in a fixed cell", "program": "dft", "known_error": "It wasn't checked against measurement; in our tests larger cells changed it by up to 0.52 eV, and may change it by more where the two atoms aren't neighbours or leave their sites."}, "notes": ["Two nearby atoms of unlike elements, from among Ag, Ga and Zn, were exchanged in a supercell of 64 atoms that repeats every 11.6 Å, and all atoms were relaxed in the fixed cell.", "Only the neutral defect was calculated, though in a crystal with a gap a charged one may cost less.", "The remaining notes are on the crystal's structure and ground state.", "r²SCAN puts Cu's and Ag's filled d levels too high, so such a compound's gap is typically 0.6 to 1.1 eV too narrow, and can close."], "caution": "The crystal's structure or ground state is in some doubt; see the notes after the results.", "structure": {"cell": {"a": 5.823, "c": 11.212}, "sites": [["Ag", "2a", 0, 0, 0], ["Zn", "4d", 0, 0.5, 0.25], ["Ga", "2b", 0, 0, 0.5], ["Se", "8i", 0.2346, 0.2346, 0.3707]], "relaxed_in": "r²SCAN", "starting_structure": "a calculated one from the Materials Project"}, "values": {"energy_to_exchange_two_nearby_atoms_eV": 0.32}, "ground_state": {"method": "r²SCAN", "program": "dft", "energy_above_hull_meV_per_atom": 9, "magnetic_order": "none"}, "notes_on_the_results": {"notes": ["The cheapest pair is Ag–Zn (4.04 Å), whose exchange takes 0.32 eV.", "The mean distance to the atoms that were nearest to each site goes from 2.62 to 2.49 Å with Zn on Ag's site (4 Se) and from 2.47 to 2.61 Å with Ag on Zn's site (4 Se).", "The crystal's gap in r²SCAN is 1.27 eV, and the swap leaves no level deep in it, and no free electrons or holes. Its filled levels lie up to about 0.1 eV above the valence band.", "A learned potential (PET-OMat) gave DFT its first guesses, and found no other low minimum by pushing the atoms around this pair, leaving aside any in which it goes back. Also relaxed: Ga–Zn (4.04 Å), 0.07 eV higher. A further pair was relaxed only with that potential, which puts Ag–Ga (4.12 Å) higher, though it can misrank them.", "The remaining notes are on the crystal's structure and ground state.", "Learned potentials relaxed some other structures of this formula and put them higher, and DFT didn't calculate them, so one may still be lower."]}, "run_times": {"this_property": ["The learned potential PET-OMat, relaxations of a supercell with an antisite pair (64 atoms, 3 defect positions): 30 s on 16 vCPUs (AMD EPYC).", "r²SCAN relaxation in a fixed cell, 3 runs (64 atoms, 9 k-points, 4 steps): 55 to 64 s each on 16 vCPUs (AMD EPYC), summing to 2.9 min.", "r²SCAN single point, 6 runs (64 atoms): from 62 s (16 k-points) to 90 s (9 k-points, spin-polarised) on 16 vCPUs (AMD EPYC), summing to 7.7 min.", "r²SCAN single point, 2 runs (8 atoms): 7 s (72 k-points) and 21 s (128 k-points) on 4 vCPUs (Intel Xeon).", "Together these used 3.0 vCPU-hours.", "Its runs, timed or not, include those on the perfect crystal."]}}